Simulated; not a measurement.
{"formula": "Y5Sn3", "space_group": "P6_3/mcm", "property": "relaxed structure and ground state", "method": {"name": "HSEsol", "program": "dft", "in_general": "The crystal is relaxed with density functional theory in a plane-wave PAW code, using HSEsol, a hybrid of PBEsol with a quarter of exact exchange at short range, with spin. DFT starts from a learned potential's guess (PET-MAD or PET-OMat) where that lies near the starting structure, and from the starting structure too where the guess goes far. A few collinear magnetic orders are tried wherever a moment survives, and the relaxation keeps the starting symmetry unless such an order lowers it. All this is at 0 K, for perfectly ordered crystals, without zero-point energy, spin–orbit coupling, a Hubbard U or long-range dispersion forces. Here r²SCAN relaxes each crystal first and searches its magnetic orders. HSEsol then relaxes it again on a coarser k-mesh, and its energy is corrected to the usual mesh by the change that r²SCAN shows between the two. In HSE06, where we tested it, that leaves an error of about 2 meV per atom in an insulator, and up to 20 in a metal. Where both functionals give a crystal no moments and a gap of over 0.15 eV, and r²SCAN shows that the coarser mesh displaces its structure, that is corrected in the same way.", "caveats": ["HSEsol keeps HSE06's screening length, which HSE06's authors chose partly by its agreement with 13 solids' measured band gaps."]}, "notes": ["HSEsol began from r²SCAN's result, and ran on a coarser k-mesh. Its energy is corrected to the usual mesh by the change that r²SCAN shows between the two, which in a metal leaves it uncertain by 5 to 20 meV per atom."], "values": {"volume_Å3_per_atom": 27.7, "density_g_per_cm3": 6.0, "formation_energy_eV_per_atom": -0.924, "band_gap_eV": 0.0, "magnetic_order": "none"}, "structure": {"cell": {"a": 8.869, "c": 6.507}, "sites": [["Y", "4d", "1/3", "2/3", 0], ["Y", "6g", 0.2396, 0, 0.25], ["Sn", "6g", 0.6052, 0, 0.25]], "relaxed_in": "HSEsol", "starting_structure": "a measured one from the Crystallography Open Database", "before_relaxation": {"space_group": "P6_3/mcm", "cell": {"a": 8.902, "c": 6.536}, "sites": [["Y", "4d", "1/3", "2/3", 0], ["Y", "6g", 0.25, 0, 0.25], ["Sn", "6g", 0.61, 0, 0.25]]}}, "measured": ["Measured at an unlisted temperature: a = 8.902 Å and c = 6.536 Å (Acta Chemica Scandinavica 18, 2394, 1964; COD 1527516). The relaxed volume is 1.2% smaller. In the measured cell, the relaxed fractional coordinates put every atom within 0.10 Å of its measured place."], "notes_on_the_results": {"notes": ["Relaxed Y₅Sn₃: space group P6_3/mcm, 16 atoms in the primitive cell, 27.70 Å³ per atom, 6.00 g/cm³", "Neighbours: Y1 has 6 Sn at 3.17 Å and 8 Y (2 at 3.25 and 6 at 3.81 Å). Y2 has 5 Sn (2 at 3.05, 1 at 3.24 and 2 at 3.53 Å) and 10 Y (2 at 3.68, 4 at 3.81 and 4 at 3.89 Å). Sn has 9 Y at 3.05 to 3.53 Å. The shortest Sn–Sn distance is 3.75 Å.", "Formation energy: −0.924 eV per atom, from hcp Y (space group P6_3/mmc, ferromagnetic in the lowest state that our search found in HSEsol, unlike the real metal) and grey Sn (space group Fd-3m).", "Magnetism: no moments. r²SCAN gives moments, which didn't survive in HSEsol. Weak ones can be lost as a run starts, so that isn't certain.", "r²SCAN had relaxed the crystal to 28.64 Å³ per atom.", "Band gap (HSEsol): none, so it is a metal."]}, "run_times": {"this_calculation": ["r²SCAN single point, 8 runs (16 atoms): from 6 s (36 k-points) to 2.2 min (96 k-points, spin-polarised, light settings) on 4 vCPUs (AMD EPYC), summing to 4.8 min.", "r²SCAN single point, 6 runs: from 11 s (16 atoms, 288 k-points) to 73 s (32 atoms, 48 k-points, spin-polarised, light settings) on 16 vCPUs, summing to 3.0 min.", "r²SCAN relaxation (16 atoms, 150 k-points, 4 steps): 10 s on 16 vCPUs (AMD EPYC).", "HSEsol single point, 3 runs (16 atoms, 36 k-points): from 98 s to 3.6 min (spin-polarised) on 16 vCPUs (AMD EPYC), summing to 8.4 min.", "HSEsol relaxation (16 atoms, 36 k-points, 5 steps): 4.5 min on 16 vCPUs (AMD EPYC).", "Together these used 4.6 vCPU-hours."]}}